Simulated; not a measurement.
{"formula": "Ba2Si", "space_group": "Pnma", "property": "electric field gradients and quadrupole couplings", "method": {"name": "r²SCAN", "program": "dft", "known_error": "In our tests on 74 crystals, 83 quadrupole couplings of various elements lay typically 10% from the measured ones, and within 25% four times in five, though small ones can be far off."}, "notes": ["The gradients are for atoms at rest. Vzz is the tensor's principal value of largest size. A coupling is the size of eQVzz/h, for the isotope's tabulated quadrupole moment Q (Stone, IAEA, INDC(NDS)-0833, 2021). A site's number counts its element's sites in the structure's order."], "caution": "Some of these results are doubtful; see the notes after them.", "values": {"sites": {"Ba1": {"Vzz_1e21_V_per_m2": 5.48, "asymmetry": 0.19, "Vzz_axis": "at 19° to its shortest bond (to Si)", "isotope": "137Ba", "quadrupole_coupling_size_MHz": 31.3, "highest_NQR_line_MHz": 15.7}, "Ba2": {"Vzz_1e21_V_per_m2": -5.1, "asymmetry": 0.93, "Vzz_axis": "at 20° to its shortest bond (to Si)", "isotope": "137Ba", "quadrupole_coupling_size_MHz": 29.1, "highest_NQR_line_MHz": 16.5}, "Si": {"Vzz_1e21_V_per_m2": 0.34, "asymmetry": 0.29}}}, "structure": {"cell": {"a": 8.465, "b": 5.411, "c": 10.12}, "sites": [["Ba", "4c", 0.0189, 0.25, 0.1715], ["Ba", "4c", 0.1464, 0.25, 0.5835], ["Si", "4c", 0.2492, 0.25, 0.9003]], "relaxed_in": "r²SCAN", "starting_structure": "a calculated one from the Materials Project"}, "ground_state": {"method": "r²SCAN", "program": "dft", "energy_above_hull_meV_per_atom": 0, "magnetic_order": "none"}, "notes_on_the_results": {"notes": ["Where the asymmetry is near 1, Vzz's sign and axis say little.", "The remaining notes are on the crystal's structure and ground state.", "In r²SCAN, a gap as narrow as this crystal's is often half the real one, or less."]}, "run_times": {"this_property": ["r²SCAN single point with electric field gradients (12 atoms, 90 k-points): 15 s on 4 vCPUs (AMD EPYC)."]}}